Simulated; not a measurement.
{"formula": "RhPdPtSb", "space_group": "P4/nmm", "property": "Bader charges", "method": {"name": "r²SCAN, with Bader's analysis of the density", "program": "our DFT code", "known_error": "In our tests on over 100 crystals, our DFT code's and VASP's mean charges of an element differed by 0.01 e in the median, and by about 0.3 e at most, in perchlorates, where our DFT code's match a calculation with all the electrons."}, "notes": ["A Bader charge is not an oxidation state: in a salt it's usually smaller, and in an alloy it also counts how the atoms share the space.", "Our own script averages the atoms' charges, and gives any maximum of the density on a bond between two like atoms of a non-metal or metalloid to those atoms.", "Electrons between the atoms, as in an electride, count as an atom's unless the density has a maximum there.", "The values leave out spin–orbit coupling."], "values": {"mean_charges_e": {"Rh": -0.27, "Pd": -0.11, "Pt": -0.39, "Sb": 0.77}, "mean_basin_volumes_Å3": {"Rh": 15.5, "Pd": 14.8, "Pt": 17.5, "Sb": 16.0}}, "structure": {"origin_choice": 2, "cell": {"a": 4.15, "c": 7.401}, "sites": [["Rh", "2a", 0.75, 0.25, 0], ["Pd", "2c", 0.25, 0.25, 0.2525], ["Pt", "2b", 0.75, 0.25, 0.5], ["Sb", "2c", 0.25, 0.25, 0.7674]], "relaxed_in": "r²SCAN", "starting_structure": "a calculated one from the Alexandria database"}, "ground_state": {"method": "r²SCAN", "program": "our DFT code", "energy_above_hull_meV_per_atom": 84, "magnetic_order": "none"}, "run_times": {"this_property": ["Our DFT code, r²SCAN single point with Bader charges (8 atoms, 720 k-points): 45 s on 4 vCPUs (Intel Xeon)."]}}